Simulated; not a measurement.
{"formula": "Rb2NaTlP2", "space_group": "Ibam", "property": "spin–orbit splittings at the band edges", "method": {"name": "r²SCAN with spin–orbit coupling", "program": "dft", "known_error": "In our tests on 11 semiconductors with no atom heavier than tellurium, r²SCAN's split-off energies were typically 5% under the measured ones (in Carrier and Wei, arXiv:cond-mat/0403409), while its gaps are usually too narrow, and its spin splittings have had only one test against measurement (Sakano et al., arXiv:1205.3005)."}, "notes": ["The bands, and so the gap, were made self-consistent with spin–orbit coupling, with no atom moved.", "The crystal has an inversion, which with time reversal keeps every level twofold, so no band's spins are split.", "Coordinates of k are in the reciprocal axes of the conventional cell.", "The remaining notes are on the crystal's structure and ground state.", "Without spin–orbit coupling, a narrow gap in r²SCAN+rVV10 of a compound of Sb, Te, Hg or Tl can be too wide as well as too narrow."], "structure": {"cell": {"a": 6.708, "b": 15.465, "c": 6.791}, "sites": [["Rb", "8j", 0.2379, 0.1748, 0], ["Na", "4a", 0, 0, 0.25], ["Tl", "4b", 0.5, 0, 0.25], ["P", "8j", 0.2224, 0.4029, 0]], "relaxed_in": "r²SCAN+rVV10", "starting_structure": "a calculated one from the Alexandria database"}, "values": {"r²SCAN_gap_without_the_coupling_eV": 1.02, "r²SCAN_gap_with_the_coupling_eV": 1.02, "valence_top_at": "zone-boundary point k = (0, 1, 0)", "conduction_bottom_at": "Γ", "valence_spin_splitting_meV": 0, "valence_spin_splitting_coefficient_α_eV_Å": 0, "conduction_spin_splitting_meV": 0, "conduction_spin_splitting_coefficient_α_eV_Å": 0}, "ground_state": {"method": "r²SCAN+rVV10", "program": "dft", "energy_above_hull_meV_per_atom": 15, "magnetic_order": "none"}, "notes_on_the_results": {"notes": ["Without the coupling, neither edge is a threefold level that lies clear of the other bands, so no split-off energy is given."]}, "run_times": {"this_property": ["r²SCAN single point, 2 runs (12 atoms): 8 s (32 k-points) and 14 s (120 k-points) on 4 vCPUs (Intel Xeon).", "r²SCAN single point with band energies (12 atoms, 32 k-points, bands at 60 k-points): 7 s on 16 vCPUs (Intel Xeon).", "r²SCAN single point with band energies (12 atoms, 32 k-points, bands at 16 k-points): 16 s on 4 vCPUs (Intel Xeon).", "r²SCAN+SOC single point with band energies (12 atoms, 32 k-points, with a search for the band edges over many further k-points): 18 s on 16 vCPUs (Intel Xeon).", "Together these used 9.2 vCPU-minutes."]}}